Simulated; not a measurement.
{"conductor": "Al3Sc (L12)", "boundary": "Σ11 (113)[1-10] symmetric tilt boundary", "disorientation_deg": 50.5, "guest": "P in place of Sc", "series": ["The resistance that guests add to the Σ11 (113)[1-10] symmetric tilt boundary of Al3Sc (L12)", "The resistance that P adds to conductors' grain boundaries"], "method": "Landauer transmission at zero bias between two semi-infinite perfect crystals, from plane-wave PAW DFT in our DFT code, in r²SCAN, PBEsol and LAK (the meta-GGA of Lebeda, Aschebrock and Kümmel), all on one structure. The junction's potential comes from a slab of 156 atoms, with about 15 Å or more of each crystal, k-points that span 38 Å or more, a Gaussian smearing of 0.1 eV and no search for lower electronic states. Each crystal's potential comes from a bulk run of its own. The plane waves fade out smoothly around 330 eV in r²SCAN, 300 eV in PBEsol and 570 eV in LAK. The conductance per area, G, is averaged over the electrons' energies at 300 K, with the atoms at rest, and is summed over 728 inequivalent k-points in r²SCAN, which the program refined. With G₁ and G₂ the perfect crystals' ballistic conductances, the specific resistance is 1/G − (1/G₁ + 1/G₂)/2, a formula that takes the arriving electrons' directions to be randomised. 1 fΩ m² is 10⁻¹⁵ Ω m². Those sizes and methods are of the cell with 1.81 guests per nm². The clean boundary has the same cutoffs, in its own repeat.", "structure_found_by": "The clean boundary is flat, ordered and at 0 K. 1,468 trials on interatomic potentials, ranked by the learned potential PET-MAD, proposed its forms, at the crystal's own composition. r²SCAN relaxed the best in a periodic bicrystal, whose boundaries are about 14 Å apart, and this is the lowest that ended soundly, or the simplest that ties with it. It was then set between two perfect crystals at r²SCAN's lattice, which were held at the offset of that bicrystal's grains, and r²SCAN relaxed the 19 Å between them again, in a slab with about 7 Å or more of each. At 0.9 guests per nm², a learned potential proposed the guest's sites, r²SCAN relaxed 5 of them, and the lowest sound one was taken. Each denser cell starts from that site in a smaller repeat, with no new search, so it needn't be the lowest form at its coverage, and whether it would form wasn't calculated. Every cell was relaxed as a bicrystal with guests at one of its two boundaries, whose grains could part and slide, and then between perfect crystals as the clean one was. The guests are an ordered array, and not a random one. The dilute guest had no moment over 0.1 μB, so no cell has spin.", "tests": "On 15 ordered grain boundaries in 11 conductors, 25 Å of each crystal in the slab changed the resistance by at most 0.5%. Relaxing a region about 10 Å thicker around each of those boundaries changed its resistance by at most 2%. As a second code, SIESTA with TBtrans repeated 200 of our smaller ordered boundaries in PBEsol, on the same structures and by the same formula. Of those, 95 had a guest, and 183 were drawn at random. It gave no result on 2 more. Our DFT code's whole resistance differed from SIESTA's by a median 1.3%, and by at most 20%. In seven null tests, in which the guest was the host's own atom in a shaken supercell, the resistance came within 1.5% of the clean boundary's, and our margin for a real change is twice that. Without the refined run, what the guests add in the main method moved by a median 0.2% of the clean boundary's resistance, and by at most 3%, in 51 cells of 19 cases. A null test at copper's coherent twin was then 3.6% off, so without that run the margin is 7% at a boundary that reflects under a tenth.", "lab_check": "We found no usable measurement of what a known amount of an impurity adds to a boundary's resistance. On elemental metals' clean boundaries this method missed its lab check, as in earlier studies, since real polycrystals resisted up to several times as much.", "the_dilute_site": {"about": "In r²SCAN, PBEsol and RPBE, on r²SCAN's structures, scaled to each method's lattice, at a fixed length and at 0 K. A negative energy favours the boundary over the guest's lowest such site in the bulk. In 20 tests, twice the area moved such an energy by about 0.04 eV on average (3 to 6% of the mean size), and by 0.2 eV at most. The lab check above isn't of these energies.", "sort": "in place of Sc", "distance_from_the_boundary's_plane_A": 1.33, "segregation_energy_eV": {"r²SCAN": -1.54, "PBEsol": -1.35, "RPBE": -1.28}}, "by_coverage": [{"guests_per_nm2": 0.9, "guests'_spacing_along_their_rows_and_between_those_A": [10.0, 11.1], "doubts": ["Some of these results are doubtful; see the notes after them."], "results": {"r²SCAN": {"specific_resistance_fOhm_m2": 1.51, "conductance_per_fOhm_m2": 0.3069, "perfect_crystal's_ballistic_conductance_per_fOhm_m2": 0.572, "percent_of_channels_reflected": 46.3, "program's_estimate_of_the_k_sum's_error_in_the_conductance_percent": 1.0}, "PBEsol": {"specific_resistance_fOhm_m2": 1.5, "conductance_per_fOhm_m2": 0.309, "perfect_crystal's_ballistic_conductance_per_fOhm_m2": 0.575, "percent_of_channels_reflected": 46.2, "program's_estimate_of_the_k_sum's_error_in_the_conductance_percent": 0.9}, "LAK": {"specific_resistance_fOhm_m2": 1.54, "conductance_per_fOhm_m2": 0.3041, "perfect_crystal's_ballistic_conductance_per_fOhm_m2": 0.571, "percent_of_channels_reflected": 46.7, "program's_estimate_of_the_k_sum's_error_in_the_conductance_percent": 1.0}}, "clean_boundary's_specific_resistance_fOhm_m2": {"r²SCAN": 1.74, "PBEsol": 1.71, "LAK": 1.78}, "added_resistance_fOhm_m2": {"r²SCAN": -0.23, "PBEsol": -0.22, "LAK": -0.24}, "added_as_percent_of_the_clean": {"r²SCAN": -13, "PBEsol": -13, "LAK": -13}, "agreement": "All 3 methods with a value have it lower the resistance, by 13%.", "in_r²SCAN": {"guest's_neighbours_within_1.25_times_its_shortest_bonds_A": {"Al": [2.36, 2.38, 2.42, 2.58], "Sc": [2.68, 2.94]}, "widening_over_the_clean_boundary_A": -0.05, "grains'_slide_from_the_start_A": 0.05, "largest_change_in_a_distance_under_3.5_A_from_the_start_A": 0.03, "guest's_Bader_charge_e": -2.44}, "notes_on_the_results": {"doubts": ["In r²SCAN and PBEsol and LAK this cell or the clean one lacks the second, refined self-consistent run, so their difference is less sure."]}}, {"guests_per_nm2": 1.81, "guests'_spacing_along_their_rows_and_between_those_A": [5.8, 9.6], "doubts": ["Some of these results are doubtful; see the notes after them."], "results": {"r²SCAN": {"specific_resistance_fOhm_m2": 1.44, "conductance_per_fOhm_m2": 0.314, "perfect_crystal's_ballistic_conductance_per_fOhm_m2": 0.573, "percent_of_channels_reflected": 45.2, "program's_estimate_of_the_k_sum's_error_in_the_conductance_percent": 0.7}, "PBEsol": {"specific_resistance_fOhm_m2": 1.41, "conductance_per_fOhm_m2": 0.318, "perfect_crystal's_ballistic_conductance_per_fOhm_m2": 0.575, "percent_of_channels_reflected": 44.7, "program's_estimate_of_the_k_sum's_error_in_the_conductance_percent": 0.7}, "LAK": {"specific_resistance_fOhm_m2": 1.47, "conductance_per_fOhm_m2": 0.31, "perfect_crystal's_ballistic_conductance_per_fOhm_m2": 0.571, "percent_of_channels_reflected": 45.7, "program's_estimate_of_the_k_sum's_error_in_the_conductance_percent": 0.7}}, "clean_boundary's_specific_resistance_fOhm_m2": {"r²SCAN": 1.74, "PBEsol": 1.71, "LAK": 1.78}, "added_resistance_fOhm_m2": {"r²SCAN": -0.3, "PBEsol": -0.31, "LAK": -0.3}, "added_as_percent_of_the_clean": {"r²SCAN": -17, "PBEsol": -18, "LAK": -17}, "agreement": "All 3 methods with a value have it lower the resistance, by 17% to 18%.", "in_r²SCAN": {"guest's_neighbours_within_1.25_times_its_shortest_bonds_A": {"Al": [2.47, 2.62, 2.64, 2.66, 2.79], "Sc": [2.8, 2.96, 3.08]}, "widening_over_the_clean_boundary_A": -0.12, "grains'_slide_from_the_start_A": 0.16, "largest_change_in_a_distance_under_3.5_A_from_the_start_A": 1.32, "guest's_Bader_charge_e": -2.04}, "notes_on_the_results": {"doubts": ["From its start at the searched site the grains slid by 0.2 Å, and neighbours' distances changed by up to 1.3 Å. So the boundary has changed its form, and the added resistance includes that.", "In r²SCAN and PBEsol and LAK this cell or the clean one lacks the second, refined self-consistent run, so their difference is less sure."]}}], "the_boundary": {"about": "In r²SCAN, for the clean boundary in the periodic bicrystal. A bond joins unlike atoms within 3.61 Å. An atom is disturbed if its neighbours lie, as a root mean square, over a tenth of the shortest bond from their places in either grain.", "lattice_constants_A": [4.087, 4.087, 4.087], "energy_J_m2": 0.538, "excess_volume_A3_per_A2": 0.29, "repeat's_area_A2": 55.4, "the_boundary's_plane_is": "a mirror", "disturbed_atoms_per_nm2": 21.7, "net_bonds_missing_per_nm2": 7.2, "shortest_distances_A": {"bicrystal": {"Al–Al": 2.71, "Al–Sc": 2.82, "Sc–Sc": 2.94}, "bulk": {"Al–Al": 2.89, "Al–Sc": 2.89, "Sc–Sc": 4.09}}}, "structure_at_1.81_guests_per_nm2": {"guest's_place_among_the_atoms_between_counted_from_0": 27, "repeat_in_the_plane_A": [[5.7793, 0.0, 0.0], [2.8897, 9.584, 0.0]], "lower_crystal": {"fills_the_heights_below_A": 4.455, "vectors_A": [[5.7793, 0.0, 0.0], [2.8897, 9.584, 0.0], [2.8897, 2.6138, 1.2322]], "atoms_A": [["Sc", 7.201, 8.279, 6.303], ["Al", 5.756, 8.714, 8.767], ["Al", 8.646, 8.714, 8.767], ["Al", 7.201, 10.892, 7.535]]}, "atoms_between_A": [["Al", 2.866, 0.864, 5.072], ["Al", 5.757, 0.864, 5.071], ["Al", 7.203, 5.666, 5.075], ["Sc", 4.314, 5.656, 5.074], ["Al", 5.765, 3.476, 6.304], ["Al", 2.86, 3.475, 6.301], ["Al", 4.31, 8.274, 6.314], ["Sc", 7.201, 8.281, 6.325], ["Al", 5.757, 6.1, 7.533], ["Al", 2.866, 6.102, 7.533], ["Al", 4.308, 1.307, 7.535], ["Sc", 1.41, 1.295, 7.55], ["Sc", 4.321, 3.935, 8.74], ["Al", 1.424, 3.892, 8.801], ["Al", 5.747, 8.713, 8.794], ["Al", 2.859, 8.717, 8.801], ["Sc", 7.194, 6.504, 9.976], ["Al", 2.91, 1.752, 9.974], ["Al", 4.306, 6.536, 10.002], ["Al", 5.667, 1.754, 10.071], ["Al", 2.916, 4.336, 11.205], ["Al", 5.697, 4.307, 11.244], ["Sc", 4.293, 9.202, 11.253], ["Al", 7.175, 9.142, 11.313], ["Al", 5.752, 6.911, 12.411], ["Al", 2.845, 6.93, 12.419], ["Al", 2.665, 2.053, 12.599], ["P", 5.98, 2.073, 12.668], ["Sc", 1.415, 4.56, 13.72], ["Al", 4.303, 4.812, 13.724], ["Al", 2.939, 9.317, 13.839], ["Al", 5.782, 9.281, 13.86], ["Sc", 4.388, 2.04, 14.974], ["Al", 5.768, 6.821, 15.113], ["Al", 2.904, 6.817, 15.115], ["Al", 1.495, 1.991, 15.142], ["Al", 2.903, 4.208, 16.255], ["Al", 5.794, 4.204, 16.26], ["Al", 7.234, 8.986, 16.277], ["Sc", 4.338, 8.996, 16.38], ["Al", 2.922, 1.589, 17.527], ["Al", 5.776, 1.588, 17.531], ["Al", 4.342, 6.364, 17.538], ["Sc", 7.232, 6.371, 17.551], ["Al", 1.46, 3.746, 18.74], ["Sc", 4.351, 3.766, 18.755], ["Al", 5.799, 8.555, 18.788], ["Al", 2.894, 8.551, 18.791], ["Sc", 1.457, 1.145, 20.004], ["Al", 4.349, 1.151, 20.011], ["Al", 5.792, 5.933, 20.009], ["Al", 2.901, 5.932, 20.009], ["Al", 5.799, 3.325, 21.238], ["Al", 2.9, 3.323, 21.236], ["Al", 4.348, 8.117, 21.246], ["Sc", 7.237, 8.116, 21.242], ["Al", 2.901, 0.71, 22.477], ["Al", 5.795, 0.711, 22.477], ["Al", 7.239, 5.502, 22.471], ["Sc", 4.349, 5.5, 22.473]], "upper_crystal": {"fills_the_heights_above_A": 23.095, "vectors_A": [[-5.7793, 0.0, 0.0], [-2.8897, -9.584, 0.0], [-2.8897, -2.6138, 1.2322]], "atoms_A": [["Sc", 1.46, 6.378, 17.55], ["Al", 2.905, 5.942, 20.014], ["Al", 0.015, 5.942, 20.014], ["Al", 1.46, 3.764, 18.782]]}}, "run_times": ["r²SCAN relaxation between two leads, in our DFT code (108 atoms): 16 s on one H200.", "r²SCAN relaxation of a bicrystal and its third vector, in our DFT code, 4 runs (88 to 176 atoms): 26 to 185 s each on 32 vCPUs (AMD EPYC, AMD EPYC 9755).", "r²SCAN relaxation between two leads, in our DFT code (216 atoms): 20 s on one H100.", "r²SCAN transmission in our DFT code, 2 runs (156 to 312 atoms): 132 to 225 s each on one H100.", "PBEsol transmission in our DFT code, 2 runs (156 to 312 atoms): 107 to 208 s each on one H100.", "LAK transmission in our DFT code, 2 runs (156 to 312 atoms): 194 to 527 s each on one H100.", "r²SCAN transmission in our DFT code (156 atoms): 894 s on 32 vCPUs (Intel Xeon).", "PBEsol transmission in our DFT code (156 atoms): 1,244 s on 32 vCPUs (Intel Xeon).", "LAK transmission in our DFT code (156 atoms): 2,196 s on 32 vCPUs (AMD EPYC 9755).", "r²SCAN relaxation between two leads, in our DFT code (108 atoms): 85 s on 32 vCPUs (AMD EPYC 9755)."]}